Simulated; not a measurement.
{"formula": "Hf2ON2", "space_group": "P1", "property": "spin–orbit splittings at the band edges", "method": {"name": "r²SCAN with spin–orbit coupling", "program": "dft", "known_error": "In our tests on 11 semiconductors with no atom heavier than tellurium, r²SCAN's split-off energies were typically 5% under the measured ones (in Carrier and Wei, arXiv:cond-mat/0403409), while its gaps are usually too narrow, and its spin splittings have had only one test against measurement (Sakano et al., arXiv:1205.3005)."}, "notes": ["The bands, and so the gap, were made self-consistent with spin–orbit coupling, with no atom moved.", "Coordinates of k are in the reciprocal axes of the conventional cell.", "The remaining notes are on the crystal's structure and ground state.", "The gap in r²SCAN is typically 20 to 30% too narrow, by our tests."], "structure": {"cell": {"a": 8.682, "b": 8.698, "c": 8.708, "alpha": 109.31, "beta": 109.46, "gamma": 109.4}, "sites": [["Hf", "1a", 0, 0, 0], ["Hf", "1a", 0.0009, 0.4946, 0.5058], ["Hf", "1a", 0.0414, 0.2893, 0.8243], ["Hf", "1a", 0.2153, 0.2554, 0.547], ["Hf", "1a", 0.2511, 0.046, 0.7928], ["Hf", "1a", 0.2645, 0.5433, 0.2958], ["Hf", "1a", 0.2831, 0.8254, 0.0491], ["Hf", "1a", 0.4671, 0.7844, 0.7496], ["Hf", "1a", 0.4935, 0.0641, 0.5754], ["Hf", "1a", 0.5007, 0.5711, 0.0822], ["Hf", "1a", 0.5311, 0.2798, 0.3179], ["Hf", "1a", 0.7155, 0.7561, 0.5416], ["Hf", "1a", 0.7454, 0.0401, 0.3], ["Hf", "1a", 0.7558, 0.5509, 0.809], ["Hf", "1a", 0.7722, 0.3156, 0.0387], ["Hf", "1a", 0.9647, 0.7889, 0.2588], ["O", "1a", 0.0047, 0.2644, 0.066], ["O", "1a", 0.0236, 0.5842, 0.3046], ["O", "1a", 0.1999, 0.7597, 0.7573], ["O", "1a", 0.4829, 0.3134, 0.5556], ["O", "1a", 0.5203, 0.8018, 0.0179], ["O", "1a", 0.7843, 0.2989, 0.779], ["O", "1a", 0.8018, 0.5505, 0.5723], ["O", "1a", 0.987, 0.0521, 0.2545], ["N", "1a", 0.0209, 0.7668, 0.0309], ["N", "1a", 0.2155, 0.9907, 0.5145], ["N", "1a", 0.2372, 0.5702, 0.0535], ["N", "1a", 0.2582, 0.5014, 0.5278], ["N", "1a", 0.2843, 0.0831, 0.0632], ["N", "1a", 0.2979, 0.3109, 0.8235], ["N", "1a", 0.4799, 0.4922, 0.2841], ["N", "1a", 0.4878, 0.8088, 0.5165], ["N", "1a", 0.5107, 0.0244, 0.3263], ["N", "1a", 0.5233, 0.0683, 0.8374], ["N", "1a", 0.7037, 0.5202, 0.0173], ["N", "1a", 0.7121, 0.7712, 0.8035], ["N", "1a", 0.7422, 0.271, 0.2511], ["N", "1a", 0.7628, 0.8131, 0.3352], ["N", "1a", 0.9743, 0.2731, 0.5635], ["N", "1a", 0.9774, 0.0066, 0.7496]], "relaxed_in": "r²SCAN", "starting_structure": "a calculated one from the Materials Project"}, "values": {"r²SCAN_gap_without_the_coupling_eV": 2.35, "r²SCAN_gap_with_the_coupling_eV": 2.34, "valence_top_at": "near k = (−0.37, 0.33, 0.38)", "conduction_bottom_at": "Γ", "valence_spin_splitting_meV": 19, "conduction_spin_splitting_meV": 0, "conduction_spin_splitting_coefficient_α_eV_Å": 0.08}, "ground_state": {"method": "r²SCAN", "program": "dft", "energy_above_hull_meV_per_atom": 0, "magnetic_order": "none"}, "notes_on_the_results": {"notes": ["Without the coupling, neither edge is a threefold level that lies clear of the other bands, so no split-off energy is given.", "Spins at the valence edge: the band's two branches lie 19 meV apart. The edge lies 0.184 Å⁻¹ from the zone-boundary point k = (−0.5, 0.5, 0.5), where time reversal makes them meet, and 19 meV higher than the band there. The mean of the two branches is higher at the edge too, and without the coupling the edge already lies 0.17 Å⁻¹ from that point. So it has been moved by something besides the splitting, and no linear coefficient describes it. Close to that point the band's branches part by 2αk, with α of 0.11 eV Å roughly along [1 1 1], 0.09 along [1 1 −3], and 0.05 at right angles to both, which doesn't count as the edge's.", "Spins at the conduction edge: the band's two branches lie within 1 meV of each other. Near Γ they part by 2αk, with a linear coefficient α of 0.08 eV Å roughly along [0 2 −1], 0.05 roughly along [1 0 0], and next to nothing at right angles to both. The spins mix Rashba's pattern with Dresselhaus's. Their component along any one axis makes up at most 67% of their squared length, with each direction of k weighted by its splitting squared. Rashba's pattern makes up 79% of the spins' squared length, with the same weights."]}, "run_times": {"this_property": ["r²SCAN+SOC single point with band energies (40 atoms, 3×3×3 k-mesh, with a search for the band edges over many further k-points): 7.1 min on 16 vCPUs (AMD EPYC)."]}}